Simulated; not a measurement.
{"formula": "Ca2EuSbBr3", "space_group": "P4/mmm", "property": "effective masses", "method": {"name": "r²SCAN+rVV10 without spin–orbit coupling or phonons, as the bare bands' conductivity masses, averaged over each edge's carriers at 300 K", "program": "The DFT code and BoltzTraP2 26.3.1", "known_error": "We have no test on magnets or on bands as narrow as its holes', whose masses depend strongly on the functional, and whose real carriers often hop as small polarons."}, "notes": ["A carrier's mass is the harmonic mean over directions.", "The distance to the next band is the least at one k-point, among the states within 0.1 eV of the edge.", "The moments are held in their order, which a real crystal may have lost at 300 K. Another order, even of nearly the same energy, can halve or double a heavy mass.", "r²SCAN+rVV10 puts europium's filled 4f states too high, so the holes here may be theirs where a real crystal's aren't.", "The remaining notes are on the crystal's structure and ground state.", "r²SCAN can make the volume of a compound of divalent Eu 5% too small.", "r²SCAN puts europium's filled 4f states too high, so the real gap may be much wider than r²SCAN's.", "The ground state's two gaps alone don't show whether spin–orbit coupling has inverted the bands.", "With spin–orbit coupling a gap in r²SCAN+rVV10 is usually too narrow, unless the bands are inverted, so it needn't be nearer the real one than the gap without.", "r²SCAN+rVV10 can choose the wrong magnetic order, or give one to a crystal that really has none."], "caution": "Some of these results are doubtful; see the notes after them.", "values": {"electron_mass_mₑ": 0.43, "electron_masses_by_direction_mₑ": {"in the ab plane": 0.58, "along c": 0.29}, "electron_density_of_states_mass_mₑ": 0.87, "effective_density_of_conduction_states_at_300_K_per_cm3": 2e+19, "distance_to_the_next_conduction_band_of_its_spin_eV": 0.0, "hole_mass_mₑ": 11, "hole_masses_by_direction_mₑ": {"in the ab plane": 11, "along c": 13}, "hole_density_of_states_mass_mₑ": 4.6, "effective_density_of_valence_states_at_300_K_per_cm3": 2.5e+20, "distance_to_the_next_valence_band_of_its_spin_eV": 0.0}, "structure": {"cell": {"a": 6.101, "c": 6.229}, "sites": [["Ca", "2e", 0, 0.5, 0.5], ["Eu", "1a", 0, 0, 0], ["Sb", "1b", 0, 0, 0.5], ["Br", "1d", 0.5, 0.5, 0.5], ["Br", "2f", 0, 0.5, 0]], "relaxed_in": "r²SCAN+rVV10", "starting_structure": "a calculated one from the Open Quantum Materials Database"}, "ground_state": {"method": "r²SCAN+rVV10", "program": "dft", "energy_above_hull_meV_per_atom": 21, "magnetic_order": "antiferromagnetic"}, "notes_on_the_results": {"notes": ["Spin–orbit coupling, which is left out, takes much of r²SCAN+rVV10's gap, so the real masses may be far from these, and even several times lighter.", "Two bands of one spin meet at the conduction bottom, to within 5 meV.", "The gap of these bands, 0.41 eV, is well under HSE06's, 1.63, so a light band's mass is probably too light.", "The magnetic cell is twice as large as the crystal's primitive cell. That folds the bands, so the next band can be the same one, brought from another wavevector."]}, "run_times": {"this_property": ["r²SCAN+rVV10 single point with band energies, 6 runs (14 atoms, 100 k-points, spin-polarised): from 22 s (bands at 82 k-points) to 70 s (bands at 320 k-points) on 16 vCPUs, summing to 4.3 min.", "BoltzTraP2, band interpolation and Boltzmann transport (14 atoms, 22 bands, 431 irreducible k-points): 11 s on 4 vCPUs (Intel Xeon).", "Together these used 69 vCPU-minutes."]}}